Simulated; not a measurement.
{"material": "amorphous Sc₀.₇Y₀.₃O₁.₅ on GaN", "family": "amorphous insulators on GaN and silicon carbide", "design": {"channel": "GaN", "host": "Sc", "guest": "Y", "share": 0.3, "nitrogen": 0}, "what": "one periodic stack of amorphous Sc₀.₇Y₀.₃O₁.₅ and GaN(0001), with two interfaces", "formula": "Ga120Sc31Y13H18N120O75", "method": "Quenched from the melt with the learned potential PET-MAD, and partly relaxed in r²SCAN with the channel's inner planes held. The barriers use this stack's line-up, HSE06 edges for the channel, and dielectric-dependent PBE0 edges for the vibrating glass. The channel is two mirrored halves, whose backs are capped with hydrogen and face each other across a gap.", "check_against_measurements": {"summary": "Barriers for holes were compared with 18 photoemission values from three groups, mostly of simple oxides on GaN. A change of insulator within one group's values was 0.63 eV off, against 1.03 eV for predicting no change, but among the metal oxides alone it was hardly better than predicting no change. Barriers for electrons failed the same check (1.6 eV off, no better than no change), and oxynitrides, the interface's own dipole and the other properties are unchecked.", "properties": {"barrier for holes": {"bar": "missed, with an error in a change of 0.63 eV, where 0.5 was allowed and predicting no change gives 1.03", "least_change_taken_as_resolved": "0.65 eV"}}, "failed": {"barrier for electrons": "an error in a change of 1.63 eV, against a bar of 0.50 and 1.60 for predicting no change"}}, "known_limit": "Against 12 measured cases on GaN and SiC, ten of this method's conduction edges were within about 0.8 eV, as often high as low. MgO's was about 3 eV too low, and that of an oxide of Al and Ti 1.5 eV too high. So a change in the barrier for electrons between insulators was no better than predicting none.", "caveats": ["By our own rule, a cell is partly crystallised if its cations' strongest Bragg peak is over half a perfect crystal's. Glassy ones have 0.15 to 0.4 of it, and some lie between.", "The hybrid's gaps of these glasses can miss those of real films by about 2 eV either way. Silica's is 9.9 eV against a measured 8.9 (Afanas'ev and Stesmans, 2000), and MgO's barriers on GaN are 2.3 eV for holes and 0.1 for electrons, against a measured 1.2 and 2.8 (Supardan and colleagues, 2019)."], "quench_ps": 13.8, "partly_crystallised": false, "strongest_bragg_peak_of_the_cations": 0.272, "barriers_ev": {"electrons": 2.017, "holes": 0.653}, "r2scan_gap_at_one_k_point_ev": 2.3, "largest_force_left_ev_angstrom": 0.077, "structure_from_learned_potential": {"lattice_angstrom": [[9.567, 5.524, 0.0], [-9.567, 5.524, 0.0], [0.0, 0.0, 46.994]], "sites_fractional": [["Ga", 0.0035, 0.5012, 0.5955], ["Ga", 0.1683, 0.8338, 0.5976], ["Ga", 0.0043, 0.0025, 0.5967], ["Ga", 0.1648, 0.3362, 0.5982], ["Ga", 0.3386, 0.6736, 0.6004], ["Ga", 0.34, 0.1693, 0.5973], ["Ga", 0.5017, 0.5009, 0.5897], ["Ga", 0.6685, 0.8361, 0.6007], ["Ga", 0.505, 0.0051, 0.5984], ["Ga", 0.6722, 0.3375, 0.5957], ["Ga", 0.8365, 0.6718, 0.5973], ["Ga", 0.8375, 0.1685, 0.5951], ["N", 0.1719, 0.6672, 0.5837], ["N", 0.3375, 0.0028, 0.5838], ["N", 0.1726, 0.1728, 0.5842], ["N", 0.334, 0.5032, 0.5851], ["N", 0.5046, 0.8375, 0.5847], ["N", 0.5033, 0.3352, 0.5823], ["N", 0.6678, 0.6706, 0.584], ["N", 0.8343, 0.9975, 0.5836], ["N", 0.6693, 0.1692, 0.583], ["N", 0.8375, 0.506, 0.583], ["N", 0.0029, 0.8353, 0.5832], ["N", 0.0037, 0.3351, 0.582], ["Ga", 0.1679, 0.6671, 0.5422], ["Ga", 0.334, 0.9999, 0.5423], ["Ga", 0.1674, 0.1675, 0.5423], ["Ga", 0.331, 0.5007, 0.5418], ["Ga", 0.5008, 0.834, 0.5429], ["Ga", 0.5001, 0.3317, 0.5406], ["Ga", 0.669, 0.6698, 0.5415], ["Ga", 0.8331, 0.9989, 0.5421], ["Ga", 0.6664, 0.1661, 0.5417], ["Ga", 0.8341, 0.5011, 0.5416], ["Ga", 0.001, 0.8338, 0.5419], ["Ga", 0.0004, 0.3335, 0.5411], ["N", 0.0, 0.5, 0.5282], ["N", 0.1667, 0.8333, 0.5282], ["N", 0.0, 0.0, 0.5282], ["N", 0.1667, 0.3333, 0.5282], ["N", 0.3333, 0.6667, 0.5282], ["N", 0.3333, 0.1667, 0.5282], ["N", 0.5, 0.5, 0.5282], ["N", 0.6667, 0.8333, 0.5282], ["N", 0.5, 0.0, 0.5282], ["N", 0.6667, 0.3333, 0.5282], ["N", 0.8333, 0.6667, 0.5282], ["N", 0.8333, 0.1667, 0.5282], ["Ga", 0.0, 0.5, 0.4865], ["Ga", 0.1667, 0.8333, 0.4865], ["Ga", 0.0, 0.0, 0.4865], ["Ga", 0.1667, 0.3333, 0.4865], ["Ga", 0.3333, 0.6667, 0.4865], ["Ga", 0.3333, 0.1667, 0.4865], ["Ga", 0.5, 0.5, 0.4865], ["Ga", 0.6667, 0.8333, 0.4865], ["Ga", 0.5, 0.0, 0.4865], ["Ga", 0.6667, 0.3333, 0.4865], ["Ga", 0.8333, 0.6667, 0.4865], ["Ga", 0.8333, 0.1667, 0.4865], ["N", 0.1667, 0.6667, 0.4729], ["N", 0.3333, 1.0, 0.4729], ["N", 0.1667, 0.1667, 0.4729], ["N", 0.3333, 0.5, 0.4729], ["N", 0.5, 0.8333, 0.4729], ["N", 0.5, 0.3333, 0.4729], ["N", 0.6667, 0.6667, 0.4729], ["N", 0.8333, 1.0, 0.4729], ["N", 0.6667, 0.1667, 0.4729], ["N", 0.8333, 0.5, 0.4729], ["N", 0.0, 0.8333, 0.4729], ["N", 1.0, 0.3333, 0.4729], ["Ga", 0.1667, 0.6667, 0.4313], ["Ga", 0.3333, 1.0, 0.4313], ["Ga", 0.1667, 0.1667, 0.4313], ["Ga", 0.3333, 0.5, 0.4313], ["Ga", 0.5, 0.8333, 0.4313], ["Ga", 0.5, 0.3333, 0.4313], ["Ga", 0.6667, 0.6667, 0.4313], ["Ga", 0.8333, 1.0, 0.4313], ["Ga", 0.6667, 0.1667, 0.4313], ["Ga", 0.8333, 0.5, 0.4313], ["Ga", 0.0, 0.8333, 0.4313], ["Ga", 1.0, 0.3333, 0.4313], ["N", 0.0, 0.5, 0.4176], ["N", 0.1667, 0.8333, 0.4176], ["N", 0.0, 0.0, 0.4176], ["N", 0.1667, 0.3333, 0.4176], ["N", 0.3333, 0.6667, 0.4176], ["N", 0.3333, 0.1667, 0.4176], ["N", 0.5, 0.5, 0.4176], ["N", 0.6667, 0.8333, 0.4176], ["N", 0.5, 0.0, 0.4176], ["N", 0.6667, 0.3333, 0.4176], ["N", 0.8333, 0.6667, 0.4176], ["N", 0.8333, 0.1667, 0.4176], ["Ga", 0.0, 0.5, 0.376], ["Ga", 0.1667, 0.8333, 0.376], ["Ga", 0.0, 0.0, 0.376], ["Ga", 0.1667, 0.3333, 0.376], ["Ga", 0.3333, 0.6667, 0.376], ["Ga", 0.3333, 0.1667, 0.376], ["Ga", 0.5, 0.5, 0.376], ["Ga", 0.6667, 0.8333, 0.376], ["Ga", 0.5, 0.0, 0.376], ["Ga", 0.6667, 0.3333, 0.376], ["Ga", 0.8333, 0.6667, 0.376], ["Ga", 0.8333, 0.1667, 0.376], ["N", 0.1667, 0.6667, 0.3624], ["N", 0.3333, 1.0, 0.3624], ["N", 0.1667, 0.1667, 0.3624], ["N", 0.3333, 0.5, 0.3624], ["N", 0.5, 0.8333, 0.3624], ["N", 0.5, 0.3333, 0.3624], ["N", 0.6667, 0.6667, 0.3624], ["N", 0.8333, 1.0, 0.3624], ["N", 0.6667, 0.1667, 0.3624], ["N", 0.8333, 0.5, 0.3624], ["N", 0.0, 0.8333, 0.3624], ["N", 1.0, 0.3333, 0.3624], ["H", 0.3333, 1.0, 0.3407], ["H", 0.1667, 0.1667, 0.3407], ["H", 0.3333, 0.5, 0.3407], ["H", 0.5, 0.8333, 0.3407], ["H", 0.6667, 0.6667, 0.3407], ["H", 0.6667, 0.1667, 0.3407], ["H", 0.8333, 0.5, 0.3407], ["H", 0.0, 0.8333, 0.3407], ["H", 1.0, 0.3333, 0.3407], ["Ga", 0.0018, 0.5033, 0.9999], ["Ga", 0.1668, 0.8335, 0.9999], ["Ga", 0.9957, 0.9975, 0.0], ["Ga", 0.1658, 0.3346, 0.0001], ["Ga", 0.3299, 0.6668, 0.0], ["Ga", 0.3251, 0.1678, 0.996], ["Ga", 0.503, 0.4982, 0.999], ["Ga", 0.6643, 0.8322, 0.0002], ["Ga", 0.498, 0.9989, 0.0067], ["Ga", 0.6641, 0.3315, 0.9978], ["Ga", 0.8351, 0.6683, 0.0078], ["Ga", 0.8337, 0.1621, 0.9972], ["N", 0.1657, 0.6684, 0.0147], ["N", 0.3326, 0.0044, 0.0128], ["N", 0.1613, 0.1652, 0.0137], ["N", 0.3371, 0.5025, 0.0132], ["N", 0.4985, 0.8324, 0.0148], ["N", 0.4963, 0.3279, 0.0126], ["N", 0.666, 0.666, 0.014], ["N", 0.8296, 0.9983, 0.0139], ["N", 0.6685, 0.1662, 0.0124], ["N", 0.8314, 0.4982, 0.0136], ["N", 0.002, 0.8344, 0.0151], ["N", 0.9954, 0.3318, 0.0129], ["Ga", 0.1667, 0.6668, 0.0555], ["Ga", 0.3318, 0.0014, 0.0553], ["Ga", 0.1665, 0.1668, 0.0548], ["Ga", 0.3338, 0.5001, 0.0548], ["Ga", 0.4996, 0.8317, 0.0562], ["Ga", 0.499, 0.3319, 0.0542], ["Ga", 0.6646, 0.6662, 0.056], ["Ga", 0.8333, 0.0006, 0.055], ["Ga", 0.6694, 0.1685, 0.0551], ["Ga", 0.8333, 0.4979, 0.0557], ["Ga", 0.0019, 0.8353, 0.0564], ["Ga", 0.9995, 0.3326, 0.0546], ["N", 0.0, 0.5, 0.0689], ["N", 0.1667, 0.8333, 0.0689], ["N", 0.0, 0.0, 0.0689], ["N", 0.1667, 0.3333, 0.0689], ["N", 0.3333, 0.6667, 0.0689], ["N", 0.3333, 0.1667, 0.0689], ["N", 0.5, 0.5, 0.0689], ["N", 0.6667, 0.8333, 0.0689], ["N", 0.5, 0.0, 0.0689], ["N", 0.6667, 0.3333, 0.0689], ["N", 0.8333, 0.6667, 0.0689], ["N", 0.8333, 0.1667, 0.0689], ["Ga", 0.0, 0.5, 0.1105], ["Ga", 0.1667, 0.8333, 0.1105], ["Ga", 0.0, 0.0, 0.1105], ["Ga", 0.1667, 0.3333, 0.1105], ["Ga", 0.3333, 0.6667, 0.1105], ["Ga", 0.3333, 0.1667, 0.1105], ["Ga", 0.5, 0.5, 0.1105], ["Ga", 0.6667, 0.8333, 0.1105], ["Ga", 0.5, 0.0, 0.1105], ["Ga", 0.6667, 0.3333, 0.1105], ["Ga", 0.8333, 0.6667, 0.1105], ["Ga", 0.8333, 0.1667, 0.1105], ["N", 0.1667, 0.6667, 0.1242], ["N", 0.3333, 1.0, 0.1242], ["N", 0.1667, 0.1667, 0.1242], ["N", 0.3333, 0.5, 0.1242], ["N", 0.5, 0.8333, 0.1242], ["N", 0.5, 0.3333, 0.1242], ["N", 0.6667, 0.6667, 0.1242], ["N", 0.8333, 1.0, 0.1242], ["N", 0.6667, 0.1667, 0.1242], ["N", 0.8333, 0.5, 0.1242], ["N", 0.0, 0.8333, 0.1242], ["N", 1.0, 0.3333, 0.1242], ["Ga", 0.1667, 0.6667, 0.1658], ["Ga", 0.3333, 1.0, 0.1658], ["Ga", 0.1667, 0.1667, 0.1658], ["Ga", 0.3333, 0.5, 0.1658], ["Ga", 0.5, 0.8333, 0.1658], ["Ga", 0.5, 0.3333, 0.1658], ["Ga", 0.6667, 0.6667, 0.1658], ["Ga", 0.8333, 1.0, 0.1658], ["Ga", 0.6667, 0.1667, 0.1658], ["Ga", 0.8333, 0.5, 0.1658], ["Ga", 0.0, 0.8333, 0.1658], ["Ga", 1.0, 0.3333, 0.1658], ["N", 0.0, 0.5, 0.1794], ["N", 0.1667, 0.8333, 0.1794], ["N", 0.0, 0.0, 0.1794], ["N", 0.1667, 0.3333, 0.1794], ["N", 0.3333, 0.6667, 0.1794], ["N", 0.3333, 0.1667, 0.1794], ["N", 0.5, 0.5, 0.1794], ["N", 0.6667, 0.8333, 0.1794], ["N", 0.5, 0.0, 0.1794], ["N", 0.6667, 0.3333, 0.1794], ["N", 0.8333, 0.6667, 0.1794], ["N", 0.8333, 0.1667, 0.1794], ["Ga", 0.0, 0.5, 0.2211], ["Ga", 0.1667, 0.8333, 0.2211], ["Ga", 0.0, 0.0, 0.2211], ["Ga", 0.1667, 0.3333, 0.2211], ["Ga", 0.3333, 0.6667, 0.2211], ["Ga", 0.3333, 0.1667, 0.2211], ["Ga", 0.5, 0.5, 0.2211], ["Ga", 0.6667, 0.8333, 0.2211], ["Ga", 0.5, 0.0, 0.2211], ["Ga", 0.6667, 0.3333, 0.2211], ["Ga", 0.8333, 0.6667, 0.2211], ["Ga", 0.8333, 0.1667, 0.2211], ["N", 0.1667, 0.6667, 0.2347], ["N", 0.3333, 1.0, 0.2347], ["N", 0.1667, 0.1667, 0.2347], ["N", 0.3333, 0.5, 0.2347], ["N", 0.5, 0.8333, 0.2347], ["N", 0.5, 0.3333, 0.2347], ["N", 0.6667, 0.6667, 0.2347], ["N", 0.8333, 1.0, 0.2347], ["N", 0.6667, 0.1667, 0.2347], ["N", 0.8333, 0.5, 0.2347], ["N", 0.0, 0.8333, 0.2347], ["N", 1.0, 0.3333, 0.2347], ["H", 0.3333, 1.0, 0.2564], ["H", 0.1667, 0.1667, 0.2564], ["H", 0.3333, 0.5, 0.2564], ["H", 0.5, 0.8333, 0.2564], ["H", 0.6667, 0.6667, 0.2564], ["H", 0.6667, 0.1667, 0.2564], ["H", 0.8333, 0.5, 0.2564], ["H", 0.0, 0.8333, 0.2564], ["H", 1.0, 0.3333, 0.2564], ["O", 0.1513, 0.3318, 0.6386], ["O", 0.5163, 0.0157, 0.6386], ["Y", 0.2321, 0.5053, 0.8805], ["Sc", 0.3196, 0.2596, 0.8199], ["O", 0.315, 0.1361, 0.7405], ["Sc", 0.9635, 0.7701, 0.7614], ["O", 0.1496, 0.2829, 0.9004], ["O", 0.4769, 0.359, 0.9097], ["Sc", 0.1694, 0.6951, 0.9371], ["O", 0.0565, 0.5097, 0.8454], ["O", 0.9619, 0.9515, 0.9627], ["O", 0.7251, 0.3308, 0.8304], ["Sc", 0.6502, 0.44, 0.9317], ["O", 0.1746, 0.3605, 0.9615], ["Sc", 0.3299, 0.8449, 0.658], ["O", 0.2178, 0.3567, 0.7446], ["Sc", 0.3343, 0.2438, 0.8813], ["O", 0.6504, 0.8752, 0.9072], ["Sc", 0.339, 0.3735, 0.9384], ["O", 0.6312, 0.8046, 0.8262], ["Sc", 0.7479, 0.1698, 0.7701], ["O", 0.7793, 0.6588, 0.7835], ["O", 0.7843, 0.9723, 0.7744], ["O", 0.6678, 0.3503, 0.6341], ["O", 0.8275, 0.6762, 0.6365], ["O", 0.6847, 0.3359, 0.9598], ["O", 0.6618, 0.0692, 0.8109], ["Sc", 0.082, 0.6739, 0.709], ["O", 0.5117, 0.4522, 0.7482], ["O", 0.8473, 0.1469, 0.9576], ["O", 0.3165, 0.4033, 0.8509], ["O", 0.7386, 0.2058, 0.6813], ["Y", 0.73, 0.9364, 0.7246], ["O", 0.4938, 0.7329, 0.7444], ["Sc", 0.7063, 0.025, 0.6606], ["Sc", 0.0159, 0.1085, 0.8758], ["Sc", 0.6756, 0.4403, 0.8584], ["O", 0.1992, 0.1635, 0.6928], ["O", 0.3324, 0.7059, 0.9626], ["O", 0.0373, 0.804, 0.6891], ["Sc", 0.1889, 0.1803, 0.652], ["O", 0.5221, 0.4889, 0.9603], ["Y", 0.2127, 0.7139, 0.82], ["O", 0.8549, 0.0246, 0.6852], ["O", 0.8816, 0.1546, 0.8548], ["O", 0.9735, 0.4679, 0.6917], ["Sc", 0.808, 0.3307, 0.7157], ["Sc", 0.4388, 0.5763, 0.8272], ["O", 0.2803, 0.1678, 0.9585], ["Sc", 0.7722, 0.7154, 0.824], ["Y", 0.8381, 0.5111, 0.6576], ["Sc", 0.4109, 0.8862, 0.72], ["O", 0.9841, 0.4717, 0.6342], ["O", 0.6811, 0.3997, 0.6934], ["Sc", 0.4784, 0.7412, 0.9324], ["Sc", 0.123, 0.9766, 0.9353], ["O", 0.3988, 0.4326, 0.796], ["O", 0.4675, 0.2575, 0.8513], ["Sc", 0.0953, 0.9377, 0.8287], ["Y", 0.5296, 0.8594, 0.7851], ["O", 0.1675, 0.0945, 0.7957], ["Sc", 0.5247, 0.124, 0.828], ["Y", 0.0057, 0.3478, 0.9369], ["O", 0.1765, 0.1168, 0.8523], ["Y", 0.6739, 0.5587, 0.718], ["Y", 0.5555, 0.8718, 0.8675], ["Sc", 0.3771, 0.5343, 0.7617], ["O", 0.904, 0.6148, 0.7333], ["O", 0.0294, 0.0121, 0.6355], ["O", 0.4733, 0.0074, 0.8635], ["Y", 0.0364, 0.1556, 0.7603], ["O", 0.0054, 0.9525, 0.7416], ["O", 0.87, 0.1912, 0.7365], ["O", 0.7068, 0.7461, 0.6987], ["O", 0.7799, 0.4851, 0.8971], ["Y", 0.4846, 0.6768, 0.6768], ["O", 0.4529, 0.4778, 0.6934], ["Sc", 0.2882, 0.9135, 0.8868], ["O", 0.5724, 0.0092, 0.7488], ["O", 0.3787, 0.9272, 0.8026], ["O", 0.4475, 0.1996, 0.7968], ["O", 0.5604, 0.8962, 0.6918], ["O", 0.18, 0.8227, 0.6355], ["O", 0.3679, 0.0022, 0.6907], ["O", 0.2692, 0.0663, 0.9035], ["O", 0.9394, 0.2311, 0.7973], ["O", 0.7246, 0.3293, 0.7577], ["O", 0.3465, 0.6425, 0.795], ["O", 0.3784, 0.5517, 0.9159], ["Y", 0.8809, 0.8563, 0.6658], ["O", 0.8503, 0.1703, 0.6337], ["Sc", 0.9052, 0.3223, 0.8322], ["Sc", 0.98, 0.3258, 0.6583], ["O", 0.6787, 0.8386, 0.6403], ["O", 0.1588, 0.8202, 0.8532], ["O", 0.3673, 0.692, 0.6392], ["O", 0.3661, 0.6857, 0.8522], ["O", 0.1631, 0.8472, 0.9616], ["Sc", 0.9839, 0.6251, 0.8801], ["Sc", 0.8119, 0.9614, 0.9376], ["Sc", 0.3403, 0.3142, 0.7204], ["O", 0.646, 0.8224, 0.9619], ["O", 0.3608, 0.1932, 0.6365], ["O", 0.3529, 0.7971, 0.9087], ["O", 0.0738, 0.5244, 0.906], ["O", 0.0886, 0.7818, 0.9089], ["O", 0.2107, 0.8455, 0.7392], ["Sc", 0.8203, 0.0246, 0.8165], ["O", 0.2811, 0.7155, 0.6948], ["O", 0.8583, 0.6334, 0.8494], ["Y", 0.5335, 0.1985, 0.6658], ["O", 0.913, 0.9226, 0.8352], ["Sc", 0.2907, 0.0205, 0.7753], ["Y", 0.6148, 0.4171, 0.7845], ["Sc", 0.1822, 0.9877, 0.7122], ["O", 0.0956, 0.8163, 0.7951], ["O", 0.6013, 0.5348, 0.8325], ["O", 0.9618, 0.989, 0.9088], ["O", 0.0202, 0.5207, 0.9614]]}, "structure_after_r2scan": {"lattice_angstrom": [[9.567, 5.524, 0.0], [-9.567, 5.524, 0.0], [0.0, 0.0, 46.994]], "sites_fractional": [["Ga", 0.0046, 0.5024, 0.5956], ["Ga", 0.1689, 0.8339, 0.5971], ["Ga", 0.0036, 0.0008, 0.5967], ["Ga", 0.1667, 0.3347, 0.5979], ["Ga", 0.3392, 0.6722, 0.6001], ["Ga", 0.3401, 0.1686, 0.5971], ["Ga", 0.5034, 0.5012, 0.59], ["Ga", 0.6694, 0.837, 0.5997], ["Ga", 0.5039, 0.0033, 0.5986], ["Ga", 0.6735, 0.3367, 0.5968], ["Ga", 0.8363, 0.6699, 0.5967], ["Ga", 0.8368, 0.1685, 0.5971], ["N", 0.1731, 0.6674, 0.5834], ["N", 0.338, 0.0028, 0.5835], ["N", 0.1724, 0.171, 0.584], ["N", 0.3348, 0.5022, 0.5847], ["N", 0.5041, 0.8366, 0.5844], ["N", 0.5051, 0.3354, 0.5826], ["N", 0.6685, 0.6708, 0.5834], ["N", 0.8362, 0.0009, 0.5838], ["N", 0.6696, 0.1682, 0.5835], ["N", 0.8377, 0.5042, 0.5828], ["N", 0.0028, 0.8347, 0.5829], ["N", 0.0034, 0.3341, 0.5828], ["Ga", 0.168, 0.6671, 0.5422], ["Ga", 0.3343, 1.0, 0.5423], ["Ga", 0.1673, 0.1672, 0.5423], ["Ga", 0.3312, 0.5007, 0.5418], ["Ga", 0.5006, 0.8341, 0.5429], ["Ga", 0.5005, 0.3317, 0.541], ["Ga", 0.6689, 0.6698, 0.5414], ["Ga", 0.8335, 0.0, 0.5424], ["Ga", 0.6666, 0.166, 0.5422], ["Ga", 0.834, 0.5007, 0.5417], ["Ga", 0.0009, 0.8338, 0.5419], ["Ga", 0.9999, 0.333, 0.5417], ["N", 0.0, 0.5, 0.5282], ["N", 0.1667, 0.8333, 0.5282], ["N", 0.0, 0.0, 0.5282], ["N", 0.1667, 0.3333, 0.5282], ["N", 0.3333, 0.6667, 0.5282], ["N", 0.3333, 0.1667, 0.5282], ["N", 0.5, 0.5, 0.5282], ["N", 0.6667, 0.8333, 0.5282], ["N", 0.5, 0.0, 0.5282], ["N", 0.6667, 0.3333, 0.5282], ["N", 0.8333, 0.6667, 0.5282], ["N", 0.8333, 0.1667, 0.5282], ["Ga", 0.0, 0.5, 0.4865], ["Ga", 0.1667, 0.8333, 0.4865], ["Ga", 0.0, 0.0, 0.4865], ["Ga", 0.1667, 0.3333, 0.4865], ["Ga", 0.3333, 0.6667, 0.4865], ["Ga", 0.3333, 0.1667, 0.4865], ["Ga", 0.5, 0.5, 0.4865], ["Ga", 0.6667, 0.8333, 0.4865], ["Ga", 0.5, 0.0, 0.4865], ["Ga", 0.6667, 0.3333, 0.4865], ["Ga", 0.8333, 0.6667, 0.4865], ["Ga", 0.8333, 0.1667, 0.4865], ["N", 0.1667, 0.6667, 0.4729], ["N", 0.3333, 1.0, 0.4729], ["N", 0.1667, 0.1667, 0.4729], ["N", 0.3333, 0.5, 0.4729], ["N", 0.5, 0.8333, 0.4729], ["N", 0.5, 0.3333, 0.4729], ["N", 0.6667, 0.6667, 0.4729], ["N", 0.8333, 1.0, 0.4729], ["N", 0.6667, 0.1667, 0.4729], ["N", 0.8333, 0.5, 0.4729], ["N", 0.0, 0.8333, 0.4729], ["N", 1.0, 0.3333, 0.4729], ["Ga", 0.1667, 0.6667, 0.4313], ["Ga", 0.3333, 1.0, 0.4313], ["Ga", 0.1667, 0.1667, 0.4313], ["Ga", 0.3333, 0.5, 0.4313], ["Ga", 0.5, 0.8333, 0.4313], ["Ga", 0.5, 0.3333, 0.4313], ["Ga", 0.6667, 0.6667, 0.4313], ["Ga", 0.8333, 1.0, 0.4313], ["Ga", 0.6667, 0.1667, 0.4313], ["Ga", 0.8333, 0.5, 0.4313], ["Ga", 0.0, 0.8333, 0.4313], ["Ga", 1.0, 0.3333, 0.4313], ["N", 0.0, 0.5, 0.4176], ["N", 0.1667, 0.8333, 0.4176], ["N", 0.0, 0.0, 0.4176], ["N", 0.1667, 0.3333, 0.4176], ["N", 0.3333, 0.6667, 0.4176], ["N", 0.3333, 0.1667, 0.4176], ["N", 0.5, 0.5, 0.4176], ["N", 0.6667, 0.8333, 0.4176], ["N", 0.5, 0.0, 0.4176], ["N", 0.6667, 0.3333, 0.4176], ["N", 0.8333, 0.6667, 0.4176], ["N", 0.8333, 0.1667, 0.4176], ["Ga", 0.0, 0.5, 0.376], ["Ga", 0.1667, 0.8333, 0.376], ["Ga", 0.0, 0.0, 0.376], ["Ga", 0.1667, 0.3333, 0.376], ["Ga", 0.3333, 0.6667, 0.376], ["Ga", 0.3333, 0.1667, 0.376], ["Ga", 0.5, 0.5, 0.376], ["Ga", 0.6667, 0.8333, 0.376], ["Ga", 0.5, 0.0, 0.376], ["Ga", 0.6667, 0.3333, 0.376], ["Ga", 0.8333, 0.6667, 0.376], ["Ga", 0.8333, 0.1667, 0.376], ["N", 0.1667, 0.6667, 0.3624], ["N", 0.3333, 1.0, 0.3624], ["N", 0.1667, 0.1667, 0.3624], ["N", 0.3333, 0.5, 0.3624], ["N", 0.5, 0.8333, 0.3624], ["N", 0.5, 0.3333, 0.3624], ["N", 0.6667, 0.6667, 0.3624], ["N", 0.8333, 1.0, 0.3624], ["N", 0.6667, 0.1667, 0.3624], ["N", 0.8333, 0.5, 0.3624], ["N", 0.0, 0.8333, 0.3624], ["N", 1.0, 0.3333, 0.3624], ["H", 0.3333, 1.0, 0.3407], ["H", 0.1667, 0.1667, 0.3407], ["H", 0.3333, 0.5, 0.3407], ["H", 0.5, 0.8333, 0.3407], ["H", 0.6667, 0.6667, 0.3407], ["H", 0.6667, 0.1667, 0.3407], ["H", 0.8333, 0.5, 0.3407], ["H", 0.0, 0.8333, 0.3407], ["H", 1.0, 0.3333, 0.3407], ["Ga", 0.9997, 0.5048, 0.0013], ["Ga", 0.1651, 0.8321, 0.9994], ["Ga", 0.9933, 0.9951, 0.9996], ["Ga", 0.1607, 0.3323, 0.9984], ["Ga", 0.3284, 0.6656, 0.9999], ["Ga", 0.3217, 0.1662, 0.9958], ["Ga", 0.4989, 0.4951, 0.9979], ["Ga", 0.6617, 0.829, 1.0], ["Ga", 0.4957, 0.9976, 0.0065], ["Ga", 0.6634, 0.3303, 0.9977], ["Ga", 0.8333, 0.6678, 0.0072], ["Ga", 0.8284, 0.1568, 0.9978], ["N", 0.1657, 0.6687, 0.015], ["N", 0.3304, 0.0031, 0.0127], ["N", 0.1581, 0.1648, 0.0132], ["N", 0.3328, 0.4989, 0.0124], ["N", 0.4969, 0.8313, 0.0146], ["N", 0.4948, 0.3265, 0.0122], ["N", 0.6627, 0.6625, 0.0137], ["N", 0.8272, 0.9948, 0.014], ["N", 0.666, 0.1646, 0.0127], ["N", 0.8285, 0.4976, 0.0141], ["N", 0.0008, 0.833, 0.0149], ["N", 0.9921, 0.3303, 0.0126], ["Ga", 0.167, 0.6673, 0.0555], ["Ga", 0.3314, 0.0014, 0.0551], ["Ga", 0.1659, 0.167, 0.0544], ["Ga", 0.333, 0.4992, 0.0542], ["Ga", 0.4995, 0.8318, 0.056], ["Ga", 0.4986, 0.3318, 0.0538], ["Ga", 0.6641, 0.6656, 0.0557], ["Ga", 0.8331, 0.0, 0.0549], ["Ga", 0.6688, 0.1682, 0.0551], ["Ga", 0.8327, 0.4982, 0.0558], ["Ga", 0.0017, 0.8351, 0.0561], ["Ga", 0.9994, 0.3322, 0.0544], ["N", 0.0, 0.5, 0.0689], ["N", 0.1667, 0.8333, 0.0689], ["N", 0.0, 0.0, 0.0689], ["N", 0.1667, 0.3333, 0.0689], ["N", 0.3333, 0.6667, 0.0689], ["N", 0.3333, 0.1667, 0.0689], ["N", 0.5, 0.5, 0.0689], ["N", 0.6667, 0.8333, 0.0689], ["N", 0.5, 0.0, 0.0689], ["N", 0.6667, 0.3333, 0.0689], ["N", 0.8333, 0.6667, 0.0689], ["N", 0.8333, 0.1667, 0.0689], ["Ga", 0.0, 0.5, 0.1105], ["Ga", 0.1667, 0.8333, 0.1105], ["Ga", 0.0, 0.0, 0.1105], ["Ga", 0.1667, 0.3333, 0.1105], ["Ga", 0.3333, 0.6667, 0.1105], ["Ga", 0.3333, 0.1667, 0.1105], ["Ga", 0.5, 0.5, 0.1105], ["Ga", 0.6667, 0.8333, 0.1105], ["Ga", 0.5, 0.0, 0.1105], ["Ga", 0.6667, 0.3333, 0.1105], ["Ga", 0.8333, 0.6667, 0.1105], ["Ga", 0.8333, 0.1667, 0.1105], ["N", 0.1667, 0.6667, 0.1242], ["N", 0.3333, 1.0, 0.1242], ["N", 0.1667, 0.1667, 0.1242], ["N", 0.3333, 0.5, 0.1242], ["N", 0.5, 0.8333, 0.1242], ["N", 0.5, 0.3333, 0.1242], ["N", 0.6667, 0.6667, 0.1242], ["N", 0.8333, 1.0, 0.1242], ["N", 0.6667, 0.1667, 0.1242], ["N", 0.8333, 0.5, 0.1242], ["N", 0.0, 0.8333, 0.1242], ["N", 1.0, 0.3333, 0.1242], ["Ga", 0.1667, 0.6667, 0.1658], ["Ga", 0.3333, 1.0, 0.1658], ["Ga", 0.1667, 0.1667, 0.1658], ["Ga", 0.3333, 0.5, 0.1658], ["Ga", 0.5, 0.8333, 0.1658], ["Ga", 0.5, 0.3333, 0.1658], ["Ga", 0.6667, 0.6667, 0.1658], ["Ga", 0.8333, 1.0, 0.1658], ["Ga", 0.6667, 0.1667, 0.1658], ["Ga", 0.8333, 0.5, 0.1658], ["Ga", 0.0, 0.8333, 0.1658], ["Ga", 1.0, 0.3333, 0.1658], ["N", 0.0, 0.5, 0.1794], ["N", 0.1667, 0.8333, 0.1794], ["N", 0.0, 0.0, 0.1794], ["N", 0.1667, 0.3333, 0.1794], ["N", 0.3333, 0.6667, 0.1794], ["N", 0.3333, 0.1667, 0.1794], ["N", 0.5, 0.5, 0.1794], ["N", 0.6667, 0.8333, 0.1794], ["N", 0.5, 0.0, 0.1794], ["N", 0.6667, 0.3333, 0.1794], ["N", 0.8333, 0.6667, 0.1794], ["N", 0.8333, 0.1667, 0.1794], ["Ga", 0.0, 0.5, 0.2211], ["Ga", 0.1667, 0.8333, 0.2211], ["Ga", 0.0, 0.0, 0.2211], ["Ga", 0.1667, 0.3333, 0.2211], ["Ga", 0.3333, 0.6667, 0.2211], ["Ga", 0.3333, 0.1667, 0.2211], ["Ga", 0.5, 0.5, 0.2211], ["Ga", 0.6667, 0.8333, 0.2211], ["Ga", 0.5, 0.0, 0.2211], ["Ga", 0.6667, 0.3333, 0.2211], ["Ga", 0.8333, 0.6667, 0.2211], ["Ga", 0.8333, 0.1667, 0.2211], ["N", 0.1667, 0.6667, 0.2347], ["N", 0.3333, 1.0, 0.2347], ["N", 0.1667, 0.1667, 0.2347], ["N", 0.3333, 0.5, 0.2347], ["N", 0.5, 0.8333, 0.2347], ["N", 0.5, 0.3333, 0.2347], ["N", 0.6667, 0.6667, 0.2347], ["N", 0.8333, 1.0, 0.2347], ["N", 0.6667, 0.1667, 0.2347], ["N", 0.8333, 0.5, 0.2347], ["N", 0.0, 0.8333, 0.2347], ["N", 1.0, 0.3333, 0.2347], ["H", 0.3333, 1.0, 0.2564], ["H", 0.1667, 0.1667, 0.2564], ["H", 0.3333, 0.5, 0.2564], ["H", 0.5, 0.8333, 0.2564], ["H", 0.6667, 0.6667, 0.2564], ["H", 0.6667, 0.1667, 0.2564], ["H", 0.8333, 0.5, 0.2564], ["H", 0.0, 0.8333, 0.2564], ["H", 1.0, 0.3333, 0.2564], ["O", 0.1553, 0.3284, 0.6382], ["O", 0.5091, 0.0085, 0.6384], ["Y", 0.2087, 0.4743, 0.8801], ["Sc", 0.3091, 0.2379, 0.8192], ["O", 0.2939, 0.1026, 0.7406], ["Sc", 0.9333, 0.7445, 0.7645], ["O", 0.167, 0.2619, 0.8991], ["O", 0.471, 0.3479, 0.9088], ["Sc", 0.166, 0.6897, 0.9368], ["O", 0.0384, 0.49, 0.8467], ["O", 0.9545, 0.9427, 0.9627], ["O", 0.7088, 0.3192, 0.8289], ["Sc", 0.6381, 0.4309, 0.932], ["O", 0.1529, 0.3517, 0.9597], ["Sc", 0.3232, 0.8368, 0.6578], ["O", 0.2155, 0.3322, 0.7489], ["Sc", 0.325, 0.2234, 0.8815], ["O", 0.6413, 0.8642, 0.9077], ["Sc", 0.3188, 0.3595, 0.9363], ["O", 0.6211, 0.8005, 0.8271], ["Sc", 0.739, 0.1434, 0.77], ["O", 0.759, 0.6312, 0.789], ["O", 0.7814, 0.9583, 0.776], ["O", 0.6745, 0.3469, 0.6352], ["O", 0.8227, 0.6697, 0.6353], ["O", 0.6942, 0.3375, 0.9598], ["O", 0.652, 0.0559, 0.8108], ["Sc", 0.0705, 0.6545, 0.7115], ["O", 0.5015, 0.4087, 0.7482], ["O", 0.8317, 0.1349, 0.9583], ["O", 0.2795, 0.3726, 0.8468], ["O", 0.6906, 0.1662, 0.6867], ["Y", 0.7173, 0.9107, 0.7251], ["O", 0.5298, 0.6967, 0.7481], ["Sc", 0.6955, 0.0154, 0.6621], ["Sc", 0.0111, 0.0885, 0.8746], ["Sc", 0.6587, 0.429, 0.8616], ["O", 0.1839, 0.1409, 0.6933], ["O", 0.3279, 0.6997, 0.9625], ["O", 0.0156, 0.769, 0.6886], ["Sc", 0.1849, 0.1711, 0.6526], ["O", 0.5101, 0.4809, 0.9592], ["Y", 0.2017, 0.6907, 0.8195], ["O", 0.8404, 0.0079, 0.6858], ["O", 0.8815, 0.1464, 0.8552], ["O", 0.9634, 0.4453, 0.6918], ["Sc", 0.792, 0.3072, 0.716], ["Sc", 0.4235, 0.554, 0.8299], ["O", 0.2725, 0.1632, 0.9585], ["Sc", 0.7514, 0.6997, 0.8291], ["Y", 0.8423, 0.5166, 0.6592], ["Sc", 0.4013, 0.8894, 0.7182], ["O", 0.9913, 0.4819, 0.6345], ["O", 0.6807, 0.3968, 0.6931], ["Sc", 0.4709, 0.7269, 0.9325], ["Sc", 0.1161, 0.9681, 0.9351], ["O", 0.4356, 0.4282, 0.7995], ["O", 0.4598, 0.2518, 0.8496], ["Sc", 0.0801, 0.9129, 0.8288], ["Y", 0.5231, 0.8333, 0.7857], ["O", 0.1514, 0.0702, 0.7959], ["Sc", 0.5165, 0.1099, 0.8279], ["Y", 0.9681, 0.3487, 0.9403], ["O", 0.1729, 0.0887, 0.8524], ["Y", 0.6534, 0.5438, 0.7181], ["Y", 0.5312, 0.8462, 0.869], ["Sc", 0.3894, 0.5084, 0.7646], ["O", 0.8889, 0.598, 0.7359], ["O", 0.0238, 0.0079, 0.6355], ["O", 0.458, 0.9888, 0.8627], ["Y", 0.0213, 0.1325, 0.7618], ["O", 0.9818, 0.9242, 0.7411], ["O", 0.8622, 0.1701, 0.7367], ["O", 0.6875, 0.7237, 0.6951], ["O", 0.7709, 0.4708, 0.8985], ["Y", 0.46, 0.655, 0.6788], ["O", 0.432, 0.4553, 0.6954], ["Sc", 0.2744, 0.896, 0.8861], ["O", 0.5612, 0.9749, 0.7486], ["O", 0.365, 0.8962, 0.8016], ["O", 0.4319, 0.1702, 0.7962], ["O", 0.5451, 0.8739, 0.6922], ["O", 0.1789, 0.8256, 0.6349], ["O", 0.3541, 0.9917, 0.6892], ["O", 0.2661, 0.051, 0.9045], ["O", 0.9265, 0.216, 0.7976], ["O", 0.7136, 0.3, 0.7568], ["O", 0.34, 0.6162, 0.7948], ["O", 0.364, 0.5392, 0.9146], ["Y", 0.8653, 0.8452, 0.6646], ["O", 0.8446, 0.1772, 0.6361], ["Sc", 0.8883, 0.3054, 0.832], ["Sc", 0.9938, 0.337, 0.6573], ["O", 0.6834, 0.8448, 0.6385], ["O", 0.1439, 0.7947, 0.8526], ["O", 0.3624, 0.6843, 0.639], ["O", 0.3433, 0.6601, 0.8528], ["O", 0.162, 0.8443, 0.9611], ["Sc", 0.9749, 0.6075, 0.8793], ["Sc", 0.8033, 0.9524, 0.9374], ["Sc", 0.3263, 0.2859, 0.7224], ["O", 0.6405, 0.8111, 0.9619], ["O", 0.3576, 0.192, 0.6361], ["O", 0.3486, 0.7876, 0.9082], ["O", 0.0616, 0.507, 0.9071], ["O", 0.0807, 0.7679, 0.9084], ["O", 0.2, 0.8269, 0.7381], ["Sc", 0.8069, 0.0081, 0.8183], ["O", 0.2732, 0.7037, 0.6954], ["O", 0.8452, 0.611, 0.8494], ["Y", 0.5276, 0.196, 0.6661], ["O", 0.9021, 0.9068, 0.8377], ["Sc", 0.2723, 0.9888, 0.7758], ["Y", 0.6157, 0.3875, 0.7848], ["Sc", 0.1542, 0.9616, 0.7128], ["O", 0.084, 0.7962, 0.7944], ["O", 0.5857, 0.5553, 0.8501], ["O", 0.9539, 0.9773, 0.9087], ["O", 0.0133, 0.5303, 0.963]]}, "definitions": "The barrier for holes is the channel's valence edge less the insulator's, and that for electrons is the insulator's conduction edge less the channel's. By our own rule, the glass's valence edge passes over one filled level for every 20 anions, which in oxides usually puts it 0.2 to 0.7 eV under the highest, and with nitrogen can put it further. Its conduction edge passes over up to as many empty levels that are spread over fewer than ten atoms.", "run_times": ["r²SCAN and HSE06 on the channel's crystal (4 atoms): 11 s on 16 vCPUs (Intel Xeon).", "melt, quench and vibrations of the glass with PET-MAD, 6 runs (100 atoms): 2,417 to 2,823 s each on 4 vCPUs (AMD EPYC).", "r²SCAN relaxation of the glass in the DFT code, 6 runs (100 atoms): 148 to 355 s each on 16 vCPUs (AMD EPYC, Intel Xeon).", "levels of the glass in the DFT code, once with HSE06 and twice with dielectric-dependent PBE0, 6 runs (100 atoms): 226 to 537 s each on 16 vCPUs (AMD EPYC, Intel Xeon).", "melt and quench of the insulator on the channel with PET-MAD, 10 runs (287 atoms): 957 to 1,281 s each on 16 vCPUs (AMD EPYC, Intel Xeon).", "r²SCAN relaxation of the stack in the DFT code, 10 runs (377 atoms): 318 to 1,004 s each on 16 vCPUs (AMD EPYC, Intel Xeon)."]}